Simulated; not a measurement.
{"material": "Al₀.₈₁₂₅Ga₀.₁₈₇₅N/Al₀.₅₆₂₅Ga₀.₄₃₇₅N on GaN(0001)", "family": "junctions of wurtzite nitrides and oxides", "design": {"substrate": "GaN", "face": "0001", "first": "Al0.8125Ga0.1875N", "second": "Al0.5625Ga0.4375N"}, "junction": "Al₀.₈₁₂₅Ga₀.₁₈₇₅N/Al₀.₅₆₂₅Ga₀.₄₃₇₅N on GaN(0001)", "substrate": "GaN", "face": "0001", "method": "VASP. Each layer is strained to the substrate's lattice and relaxed in r²SCAN+rVV10. Its band edges are HSE06's, plus the shift that spin–orbit coupling gives the valence edge in r²SCAN. A superlattice of the two, relaxed in r²SCAN, lines them up. An alloy's conduction edge is the centre of its lowest unfolded valley.", "check_against_measurements": {"summary": "Against ten measured wurtzite junctions, all with GaN or ZnO as one side, changes in the barrier for holes were worse than predicting none. That comes from ScAlN on GaN, which missed a second-hand value (Jin et al., 2020, as quoted by Lonergan et al., 2026) by 0.79 eV. Our DFT code gives the same barrier within 0.01, and the cause is unchecked. Scandium was left out of these rules after that was seen. The other nine missed by 0.07 on average, where their measured barriers average only 0.11 and none is over 0.25, so they miss the bar too. Of four barriers for electrons, two came out at about half the measured value, and one at over twice it. Larger barriers are unchecked, and the gaps weren't scored.", "properties": {"barrier for electrons": {"bar": "missed, with only four measured junctions against the six needed, which were 0.18 eV off on barriers that average 0.33", "least_change_taken_as_resolved": "0.35 eV"}, "barrier for holes": {"bar": "missed, with an error in a change of 0.25 eV, or 0.09 without one junction with scandium, where predicting no change has 0.17 and the bar is half of that", "least_change_taken_as_resolved": "0.35 eV"}}, "failed": {"barrier for holes, counting one junction with scandium, which was then left out of the family": "an error in a change of 0.25 eV, against a bar of 0.09 and 0.17 for predicting no change"}}, "limits": "The atoms are at rest and the interfaces abrupt. Each layer is taken as coherent and uniform, whether or not it could be grown so. This method's gaps are mostly too small, by up to about 0.3 eV in cubic III–V compounds, 0.5 in cubic II–VI ones and 0.9 in ZnO, so it can close a narrow gap that is really open. On this polar face the layers' polarisation gives them fields. The barriers are the steps at the interfaces, without those. An alloy's small cell can split its top valence bands without any strain, which lifts its valence edge. The small cell also mixes the valleys, so the conduction edge can lie 0.3 eV above the cell's lowest level, and is then uncertain by about 0.1. The line-up is the mean over two cuts of the alloy's cell, of which the first is shown.", "definition": "A barrier is the step in energy that a carrier meets in passing from the first layer into the second, as the mean of the superlattice's two interfaces. For electrons it is the second layer's conduction edge less the first's, and for holes the first layer's valence edge less the second's.", "barriers_eV": {"HSE06": {"electrons": -0.36, "holes": -0.093}, "HSE06 with spin–orbit coupling": {"electrons": -0.36, "holes": -0.093}}, "alignment_as_calculated": "of type I, with both carriers in the second layer, though its smaller barrier is near enough to zero for the method's error to change the type", "fields_along_0001_in_the_superlattices_layers_MV_per_cm": [1.5, -2.1], "first_layer": {"material": "Al0.8125Ga0.1875N", "cell": "one special quasirandom structure of 32 atoms", "unstrained_a_by_Vegards_law_A": 3.117, "mean_strain_in_plane_percent": 2.09, "strain_along_growth_axis_percent": -1.05, "mean_tensile_stress_in_plane_GPa": 9.5, "mean_bond_lengths_A": {"Al–N": 1.911, "Ga–N": 1.961}, "band_gap_eV": {"HSE06": 4.669, "HSE06 with spin–orbit coupling": 4.669}, "HSE06_valleys_above_conduction_edge_eV": {"Γ": [0.0], "U": [1.28, 1.28, 1.28], "K": [1.68], "M": [1.86, 1.84, 1.84]}, "r2SCAN_splitting_of_top_two_valence_bands_by_strain_and_the_cells_low_symmetry_eV": 0.311, "structure_before_relaxing": {"cell_A": [[6.364, 0.0, 0.0], [-3.182, 5.511, 0.0], [0.0, 0.0, 9.897]], "symbols": ["Al", "N", "Al", "N", "Al", "N", "Al", "N", "Al", "N", "Al", "N", "Al", "N", "Ga", "N", "Ga", "N", "Al", "N", "Al", "N", "Al", "N", "Ga", "N", "Al", "N", "Al", "N", "Al", "N"], "positions_A": [[0.0, 1.837, 1.237], [0.0, 1.837, 3.093], [1.591, 0.919, 3.711], [1.591, 0.919, 0.619], [0.0, 1.837, 6.185], [0.0, 1.837, 8.041], [1.591, 0.919, 8.66], [1.591, 0.919, 5.567], [-1.591, 4.593, 1.237], [-1.591, 4.593, 3.093], [0.0, 3.674, 3.711], [0.0, 3.674, 0.619], [-1.591, 4.593, 6.185], [-1.591, 4.593, 8.041], [0.0, 3.674, 8.66], [0.0, 3.674, 5.567], [3.182, 1.837, 1.237], [3.182, 1.837, 3.093], [4.773, 0.919, 3.711], [4.773, 0.919, 0.619], [3.182, 1.837, 6.185], [3.182, 1.837, 8.041], [4.773, 0.919, 8.66], [4.773, 0.919, 5.567], [1.591, 4.593, 1.237], [1.591, 4.593, 3.093], [3.182, 3.674, 3.711], [3.182, 3.674, 0.619], [1.591, 4.593, 6.185], [1.591, 4.593, 8.041], [3.182, 3.674, 8.66], [3.182, 3.674, 5.567]]}, "structure_after_relaxing": {"cell_A": [[6.364, 0.0, 0.0], [-3.182, 5.511, 0.0], [0.0, 0.0, 9.915]], "symbols": ["Al", "N", "Al", "N", "Al", "N", "Al", "N", "Al", "N", "Al", "N", "Al", "N", "Ga", "N", "Ga", "N", "Al", "N", "Al", "N", "Al", "N", "Ga", "N", "Al", "N", "Al", "N", "Al", "N"], "positions_A": [[0.001, 1.831, 1.225], [-0.001, 1.833, 3.133], [1.588, 0.917, 3.703], [1.556, 0.898, 0.632], [0.002, 1.836, 6.159], [0.003, 1.798, 8.053], [1.588, 0.917, 8.637], [1.591, 0.918, 5.602], [-1.595, 4.597, 1.225], [-1.595, 4.594, 3.133], [-0.005, 3.671, 3.698], [-0.034, 3.655, 0.688], [-1.592, 4.595, 6.159], [-1.624, 4.615, 8.053], [-0.003, 3.673, 8.639], [-0.003, 3.672, 5.603], [3.183, 1.838, 1.214], [3.183, 1.838, 3.181], [4.776, 0.922, 3.715], [4.809, 0.94, 0.608], [3.18, 1.836, 6.167], [3.178, 1.835, 8.076], [4.775, 0.92, 8.623], [4.773, 0.922, 5.612], [1.598, 4.597, 1.225], [1.594, 4.595, 3.19], [3.187, 3.675, 3.715], [3.218, 3.695, 0.608], [1.591, 4.593, 6.155], [1.622, 4.611, 8.055], [3.184, 3.675, 8.623], [3.185, 3.672, 5.612]]}}, "second_layer": {"material": "Al0.5625Ga0.4375N", "cell": "one special quasirandom structure of 32 atoms", "unstrained_a_by_Vegards_law_A": 3.137, "mean_strain_in_plane_percent": 1.43, "strain_along_growth_axis_percent": -0.57, "mean_tensile_stress_in_plane_GPa": 6.7, "mean_bond_lengths_A": {"Al–N": 1.907, "Ga–N": 1.958}, "band_gap_eV": {"HSE06": 4.216, "HSE06 with spin–orbit coupling": 4.217}, "HSE06_valleys_above_conduction_edge_eV": {"Γ": [0.0], "U": [1.55, 1.55, 1.56], "K": [2.13], "M": [2.16, 2.17, 2.17]}, "r2SCAN_splitting_of_top_two_valence_bands_by_strain_and_the_cells_low_symmetry_eV": 0.149, "structure_before_relaxing": {"cell_A": [[6.364, 0.0, 0.0], [-3.182, 5.511, 0.0], [0.0, 0.0, 10.038]], "symbols": ["Al", "N", "Al", "N", "Ga", "N", "Al", "N", "Ga", "N", "Al", "N", "Al", "N", "Ga", "N", "Al", "N", "Ga", "N", "Al", "N", "Ga", "N", "Ga", "N", "Al", "N", "Al", "N", "Ga", "N"], "positions_A": [[0.0, 1.837, 1.255], [0.0, 1.837, 3.137], [1.591, 0.919, 3.764], [1.591, 0.919, 0.627], [0.0, 1.837, 6.274], [0.0, 1.837, 8.156], [1.591, 0.919, 8.783], [1.591, 0.919, 5.646], [-1.591, 4.593, 1.255], [-1.591, 4.593, 3.137], [0.0, 3.674, 3.764], [0.0, 3.674, 0.627], [-1.591, 4.593, 6.274], [-1.591, 4.593, 8.156], [0.0, 3.674, 8.783], [0.0, 3.674, 5.646], [3.182, 1.837, 1.255], [3.182, 1.837, 3.137], [4.773, 0.919, 3.764], [4.773, 0.919, 0.627], [3.182, 1.837, 6.274], [3.182, 1.837, 8.156], [4.773, 0.919, 8.783], [4.773, 0.919, 5.646], [1.591, 4.593, 1.255], [1.591, 4.593, 3.137], [3.182, 3.674, 3.764], [3.182, 3.674, 0.627], [1.591, 4.593, 6.274], [1.591, 4.593, 8.156], [3.182, 3.674, 8.783], [3.182, 3.674, 5.646]]}, "structure_after_relaxing": {"cell_A": [[6.364, 0.0, 0.0], [-3.182, 5.511, 0.0], [0.0, 0.0, 10.066]], "symbols": ["Al", "N", "Al", "N", "Ga", "N", "Al", "N", "Ga", "N", "Al", "N", "Al", "N", "Ga", "N", "Al", "N", "Ga", "N", "Al", "N", "Ga", "N", "Ga", "N", "Al", "N", "Al", "N", "Ga", "N"], "positions_A": [[0.008, 1.834, 1.248], [0.039, 1.856, 3.154], [1.594, 0.922, 3.758], [1.594, 0.955, 0.634], [0.009, 1.836, 6.264], [0.036, 1.815, 8.214], [1.596, 0.917, 8.791], [1.628, 0.901, 5.65], [-1.592, 4.598, 1.264], [-1.593, 4.593, 3.229], [-0.002, 3.669, 3.766], [-0.003, 3.639, 0.668], [-1.591, 4.597, 6.245], [-1.592, 4.638, 8.152], [-0.004, 3.68, 8.779], [-0.002, 3.709, 5.663], [3.175, 1.836, 1.251], [3.143, 1.86, 3.15], [4.77, 0.926, 3.756], [4.771, 0.957, 0.694], [3.175, 1.838, 6.261], [3.143, 1.815, 8.158], [4.765, 0.919, 8.789], [4.739, 0.904, 5.709], [1.593, 4.589, 1.264], [1.594, 4.55, 3.217], [3.184, 3.667, 3.775], [3.185, 3.636, 0.659], [1.592, 4.587, 6.244], [1.59, 4.594, 8.14], [3.184, 3.674, 8.77], [3.185, 3.669, 5.682]]}}, "superlattice_before_relaxing": {"cell_A": [[6.364, 0.0, 0.0], [-3.182, 5.511, 0.0], [0.0, 0.0, 29.971]], "symbols": ["Al", "N", "Al", "N", "Al", "N", "Al", "N", "Al", "N", "Al", "N", "Al", "N", "Ga", "N", "Ga", "N", "Al", "N", "Al", "N", "Al", "N", "Ga", "N", "Al", "N", "Al", "N", "Al", "N", "Al", "N", "Al", "N", "Al", "N", "Al", "N", "Ga", "N", "Al", "N", "Ga", "N", "Al", "N", "Al", "N", "Al", "N", "Ga", "N", "Al", "N", "Ga", "N", "Al", "N", "Al", "N", "Ga", "N", "Al", "N", "Ga", "N", "Al", "N", "Ga", "N", "Ga", "N", "Al", "N", "Al", "N", "Ga", "N", "Al", "N", "Al", "N", "Ga", "N", "Al", "N", "Al", "N", "Ga", "N", "Ga", "N", "Al", "N"], "positions_A": [[0.001, 1.831, 1.225], [-0.001, 1.833, 3.133], [1.588, 0.917, 3.703], [1.556, 0.898, 0.632], [0.002, 1.836, 6.159], [0.003, 1.798, 8.053], [1.588, 0.917, 8.637], [1.591, 0.918, 5.602], [-1.595, 4.597, 1.225], [-1.595, 4.594, 3.133], [-0.005, 3.671, 3.698], [-0.034, 3.655, 0.688], [-1.592, 4.595, 6.159], [-1.624, 4.615, 8.053], [-0.003, 3.673, 8.639], [-0.003, 3.672, 5.603], [3.183, 1.838, 1.214], [3.183, 1.838, 3.181], [4.776, 0.922, 3.715], [4.809, 0.94, 0.608], [3.18, 1.836, 6.167], [3.178, 1.835, 8.076], [4.775, 0.92, 8.623], [4.773, 0.922, 5.612], [1.598, 4.597, 1.225], [1.594, 4.595, 3.19], [3.187, 3.675, 3.715], [3.218, 3.695, 0.608], [1.591, 4.593, 6.155], [1.622, 4.611, 8.055], [3.184, 3.675, 8.623], [3.185, 3.672, 5.612], [0.001, 1.831, 11.139], [-0.001, 1.833, 13.048], [1.588, 0.917, 13.618], [1.556, 0.898, 10.546], [-1.595, 4.597, 11.139], [-1.595, 4.594, 13.048], [-0.005, 3.671, 13.612], [-0.034, 3.655, 10.603], [3.183, 1.838, 11.128], [3.183, 1.838, 13.095], [4.776, 0.922, 13.629], [4.809, 0.94, 10.523], [1.598, 4.597, 11.14], [1.594, 4.595, 13.105], [3.187, 3.675, 13.629], [3.218, 3.695, 10.523], [0.008, 1.834, 16.12], [0.039, 1.856, 18.026], [1.594, 0.922, 18.629], [1.594, 0.955, 15.506], [0.009, 1.836, 21.136], [0.036, 1.815, 23.086], [1.596, 0.917, 23.663], [1.628, 0.901, 20.522], [-1.592, 4.598, 16.136], [-1.593, 4.593, 18.1], [-0.002, 3.669, 18.638], [-0.003, 3.639, 15.539], [-1.591, 4.597, 21.117], [-1.592, 4.638, 23.023], [-0.004, 3.68, 23.651], [-0.002, 3.709, 20.535], [3.175, 1.836, 16.123], [3.143, 1.86, 18.022], [4.77, 0.926, 18.628], [4.771, 0.957, 15.566], [3.175, 1.838, 21.133], [3.143, 1.815, 23.03], [4.765, 0.919, 23.661], [4.739, 0.904, 20.581], [1.593, 4.589, 16.136], [1.594, 4.55, 18.089], [3.184, 3.667, 18.647], [3.185, 3.636, 15.53], [1.592, 4.587, 21.116], [1.59, 4.594, 23.011], [3.184, 3.674, 23.642], [3.185, 3.669, 20.554], [0.008, 1.834, 26.186], [0.039, 1.856, 28.093], [1.594, 0.922, 28.696], [1.594, 0.955, 25.573], [-1.592, 4.598, 26.202], [-1.593, 4.593, 28.167], [-0.002, 3.669, 28.704], [-0.003, 3.639, 25.606], [3.175, 1.836, 26.189], [3.143, 1.86, 28.089], [4.77, 0.926, 28.694], [4.771, 0.957, 25.633], [1.593, 4.589, 26.202], [1.594, 4.55, 28.156], [3.184, 3.667, 28.713], [3.185, 3.636, 25.597]]}, "superlattice_after_relaxing": {"cell_A": [[6.364, 0.0, 0.0], [-3.182, 5.511, 0.0], [0.0, 0.0, 29.971]], "symbols": ["Al", "N", "Al", "N", "Al", "N", "Al", "N", "Al", "N", "Al", "N", "Al", "N", "Ga", "N", "Ga", "N", "Al", "N", "Al", "N", "Al", "N", "Ga", "N", "Al", "N", "Al", "N", "Al", "N", "Al", "N", "Al", "N", "Al", "N", "Al", "N", "Ga", "N", "Al", "N", "Ga", "N", "Al", "N", "Al", "N", "Al", "N", "Ga", "N", "Al", "N", "Ga", "N", "Al", "N", "Al", "N", "Ga", "N", "Al", "N", "Ga", "N", "Al", "N", "Ga", "N", "Ga", "N", "Al", "N", "Al", "N", "Ga", "N", "Al", "N", "Al", "N", "Ga", "N", "Al", "N", "Al", "N", "Ga", "N", "Ga", "N", "Al", "N"], "positions_A": [[0.007, 1.84, 1.234], [0.003, 1.838, 3.137], [1.588, 0.915, 3.71], [1.553, 0.9, 0.629], [0.002, 1.835, 6.167], [0.004, 1.798, 8.057], [1.589, 0.918, 8.644], [1.591, 0.917, 5.605], [-1.59, 4.592, 1.216], [-1.59, 4.593, 3.128], [-0.005, 3.672, 3.712], [-0.037, 3.647, 0.632], [-1.592, 4.596, 6.17], [-1.623, 4.615, 8.059], [-0.002, 3.673, 8.65], [-0.003, 3.673, 5.61], [3.175, 1.838, 1.232], [3.181, 1.838, 3.19], [4.778, 0.921, 3.717], [4.809, 0.941, 0.663], [3.181, 1.836, 6.172], [3.18, 1.836, 8.079], [4.775, 0.921, 8.631], [4.774, 0.921, 5.612], [1.59, 4.584, 1.225], [1.592, 4.59, 3.189], [3.188, 3.677, 3.72], [3.218, 3.69, 0.613], [1.593, 4.594, 6.165], [1.624, 4.611, 8.061], [3.185, 3.675, 8.633], [3.186, 3.674, 5.613], [0.002, 1.83, 11.149], [-0.001, 1.831, 13.052], [1.586, 0.919, 13.634], [1.556, 0.899, 10.549], [-1.595, 4.6, 11.15], [-1.594, 4.598, 13.055], [-0.006, 3.669, 13.617], [-0.034, 3.655, 10.611], [3.184, 1.836, 11.142], [3.184, 1.835, 13.104], [4.779, 0.926, 13.649], [4.81, 0.941, 10.527], [1.599, 4.6, 11.152], [1.594, 4.599, 13.115], [3.188, 3.675, 13.634], [3.219, 3.695, 10.531], [0.004, 1.838, 16.126], [0.036, 1.86, 18.031], [1.594, 0.923, 18.619], [1.588, 0.956, 15.535], [0.009, 1.836, 21.129], [0.036, 1.815, 23.082], [1.596, 0.917, 23.652], [1.628, 0.902, 20.515], [-1.59, 4.591, 16.135], [-1.592, 4.591, 18.101], [-0.002, 3.671, 18.637], [-0.005, 3.632, 15.512], [-1.592, 4.598, 21.108], [-1.593, 4.639, 23.017], [-0.005, 3.681, 23.639], [-0.002, 3.711, 20.535], [3.179, 1.839, 16.119], [3.145, 1.861, 18.021], [4.769, 0.926, 18.626], [4.776, 0.961, 15.551], [3.173, 1.838, 21.123], [3.142, 1.816, 23.023], [4.764, 0.919, 23.651], [4.738, 0.904, 20.581], [1.591, 4.587, 16.123], [1.592, 4.55, 18.084], [3.183, 3.667, 18.641], [3.187, 3.636, 15.52], [1.592, 4.588, 21.111], [1.591, 4.594, 23.007], [3.184, 3.673, 23.634], [3.184, 3.67, 20.55], [0.009, 1.834, 26.171], [0.042, 1.858, 28.077], [1.587, 0.921, 28.693], [1.595, 0.956, 25.563], [-1.59, 4.6, 26.189], [-1.589, 4.595, 28.158], [-0.005, 3.664, 28.697], [-0.003, 3.638, 25.596], [3.173, 1.833, 26.183], [3.14, 1.855, 28.089], [4.777, 0.927, 28.681], [4.77, 0.958, 25.627], [1.59, 4.589, 26.192], [1.589, 4.549, 28.152], [3.186, 3.669, 28.691], [3.185, 3.634, 25.596]]}, "run_times": ["r²SCAN+rVV10 relaxation of a strained layer in VASP, 2 runs (32 atoms): 821 to 1,131 s each on 16 vCPUs (AMD EPYC, Intel Xeon).", "r²SCAN and HSE06 levels of a strained layer in VASP, 2 runs (32 atoms): 803 to 1,163 s each on 16 vCPUs (AMD EPYC, Intel Xeon).", "r²SCAN levels of a strained layer, without and with spin–orbit coupling, in VASP, 2 runs (32 atoms): 441 to 733 s each on 16 vCPUs (AMD EPYC, Intel Xeon).", "r²SCAN relaxation of the superlattice in VASP, 2 runs (96 atoms): 897 to 952 s each on 60 vCPUs (Intel Xeon)."]}